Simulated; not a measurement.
{"formula": "Na2TlSbCl6", "space_group": "R3", "property": "refractive index and optical absorption", "method": {"name": "r²SCAN+rVV10 by independent particles, moved to HSE06's gap, without excitons, local fields, phonons or spin–orbit coupling", "program": "dft", "known_error": "In our tests on 54 crystals with direct gaps over 1.2 eV, it missed the refractive index measured below the gap by 3% on average, while Abbe numbers were about a quarter too high, and absorption near the edge was often only half the measured."}, "notes": ["The onsets share the error of HSE06's gap. In our tests on ten halides of Tl or Pb, HSE06 without spin–orbit coupling missed the measured gap by 0.3 eV on average, either way.", "In our tests on five halides of Tl or Pb, HSE06's gap with the coupling was 0.4 to 1.0 eV narrower than the measured one.", "Coordinates of k are in the reciprocal axes of the conventional cell.", "The remaining notes are on the crystal's structure and ground state.", "Without spin–orbit coupling, the gap in r²SCAN+rVV10 of a halide of Tl or Pb is typically about 10% too narrow.", "With spin–orbit coupling a gap in r²SCAN+rVV10 is usually too narrow, so it needn't be nearer the real one than the gap without."], "caution": "Some of these results are doubtful; see the notes after them.", "structure": {"cell": {"a": 7.143, "c": 18.9}, "sites": [["Na", "3a", 0, 0, 0], ["Na", "3a", 0, 0, 0.4785], ["Tl", "3a", 0, 0, 0.1998], ["Sb", "3a", 0, 0, 0.6767], ["Cl", "9b", 0.0104, 0.3426, 0.7476], ["Cl", "9b", 0.0278, 0.6027, 0.2552]], "relaxed_in": "r²SCAN+rVV10", "starting_structure": "a calculated one from the Alexandria database"}, "values": {"refractive_index_at_long_wavelengths": 1.93, "electronic_permittivity": 3.72, "refractive_index_at_589_nm": 2.0, "refractive_index_at_589_nm_by_polarisation": {"across c": 2.01, "along c": 1.99}, "birefringence_at_long_wavelengths": 0.016, "birefringence_at_589_nm": 0.019, "abbe_number": 17, "onset_of_direct_absorption_at_1_per_μm_eV": 4.17, "onset_above_band_gap_eV": 0.1, "onset_of_direct_absorption_at_10_per_μm_eV": 4.23, "direct_absorption_at_589_nm_per_μm": 0, "efficiency_of_an_ideal_solar_cell_0.5_μm_thick_by_direct_absorption_percent": 0.0}, "ground_state": {"method": "r²SCAN+rVV10", "program": "dft", "energy_above_hull_meV_per_atom": 40, "magnetic_order": "none"}, "notes_on_the_results": {"notes": ["Every transition is moved up by 0.53 eV, which makes the least direct gap 4.17 eV, as in HSE06. The band gap in HSE06 is 4.07 eV, and without phonons nothing is absorbed between the two.", "The transition across r²SCAN+rVV10's least direct gap, at a point near k = (0.06, 0, 0.06), is allowed: its Kane energy 2|p|²/m is 2.29 eV, as a mean over polarisations (3.3 across c and 0.27 along c). That is summed over the 2 transitions within about 0.03 eV of the lowest.", "The polarisations' onsets lie close together: their spread, from where one reaches 1 per μm to where all do, is 0.01 eV.", "Up to 11 eV, the mean ε₂, smoothed by 0.1 eV, has peaks of 5.8 at 4.6 eV and 6.9 at 6.5 eV.", "Spin–orbit coupling, which is left out, narrows the least direct gap by 0.42 eV, and may move the onsets by as much."]}, "run_times": {"this_property": ["HSE06 single point with band energies (10 atoms, 25 k-points, bands at 5 k-points): 23 s on 16 vCPUs (Intel Xeon).", "r²SCAN+rVV10 single point with independent-particle optics (10 atoms, 4×4×4 k-mesh, 94 bands, k·p interpolation between the k-points): 29 s on 4 vCPUs (Intel Xeon).", "r²SCAN+rVV10 single point with independent-particle optics (10 atoms, 4×4×4 k-mesh, 1 k-point for the optics, 25 empty bands): 27 s on 4 vCPUs (AMD EPYC).", "Together these used 9.9 vCPU-minutes."]}}